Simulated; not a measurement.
{"formula": "YAl3N4", "space_group": "Cm", "property": "point defect", "of": {"defect": "Sm on Y's site"}, "method": {"name": "HSE06 supercell at one k-point, with the atoms relaxed from where r²SCAN left them after a search in PBEsol, and corrected for its size, with r²SCAN's changes of energy in a larger supercell of 144 atoms, with the 4f electrons of Sm held in the core, as many as Sm³⁺ has", "program": "VASP 6.6.1, with our DFT code for the band gap and the permittivities, and pydefect 0.10.1 for the correction", "known_error": "This sort of defect wasn't checked systematically, but donors' levels deeper than 0.1 eV were 0.3 eV from measured ones on average, and anion vacancies' 0.5 eV; any level at which the 4f shell of Sm gains or loses an electron is missing, and so is any charge that needs one; it binds localised holes less deeply than our study in r²SCAN, by up to 2 eV in the widest gaps; those tests had no larger supercell and no relaxation in the hybrid."}, "notes": ["Charges from +2 to −2 were calculated, in a supercell of 72 atoms whose images lie 9.8 Å apart. There, at one mean-value k-point, away from Γ, VASP relaxed 24 defect structures with PBEsol, and then, with r²SCAN, the best at each charge that the defect held. A relaxation stops, often at its first step in the second functional, once it is predicted to gain under 4 meV more in the first or 8 meV in the second, and that gain is counted. One that runs out of steps may have up to 50 meV left. The size correction (after Kumagai and Oba) uses a static permittivity of 9.6 to 11.5 by axis.", "An electron that might trap itself beside it wasn't sought.", "The remaining notes are on the crystal's structure and ground state.", "The gap in r²SCAN is typically 20 to 30% too narrow, by our tests."], "caution": "Some of these results are doubtful; see the notes after them.", "values": {"stable_charges": null, "transition_levels": null}, "structure": {"cell": {"a": 11.845, "b": 3.27, "c": 5.734, "beta": 118.32}, "sites": [["Y", "2a", 0, 0, 0], ["Al", "2a", 0.236, 0, 0.8851], ["Al", "2a", 0.4981, 0, 0.4855], ["Al", "2a", 0.7509, 0, 0.4139], ["N", "2a", 0.0531, 0, 0.6809], ["N", "2a", 0.3038, 0, 0.2897], ["N", "2a", 0.5733, 0, 0.2668], ["N", "2a", 0.7878, 0, 0.784]], "relaxed_in": "r²SCAN", "starting_structure": "an ordered model of a disordered alloy, made by putting other elements into a structure from the Materials Project or the Crystallography Open Database and relaxing it with the learned potential PET-OMat"}, "ground_state": {"method": "r²SCAN", "program": "our DFT code", "energy_above_hull_meV_per_atom": 276, "magnetic_order": "none"}, "notes_on_the_results": {"notes": ["VASP then relaxed the perfect cell and four of the defect's structures in HSE06, on the same lattice. The perfect cell's atoms moved by up to 0.01 Å, which gained 0.02 eV, and the defect's structures were given the same moves beforehand. The valence-band top is the perfect cell's highest level, moved by r²SCAN's step from its k-point to the true top. The gap of 3.74 eV is HSE06's by our DFT code on r²SCAN's structure, plus the 0.03 eV by which relaxing widened it at the cell's k-point.", "With r²SCAN, VASP also relaxed the states that are stable or nearly so in a larger supercell, of 144 atoms whose images lie 12.4 Å apart, and corrected them likewise. That changed their energies by −0.01 eV at +1 and 0.00 eV at 0. HSE06 wasn't run in that cell, and its energies at those charges are given the same changes.", "Its levels in HSE06 aren't settled, since the study in r²SCAN, with self-interaction taken out, traps a hole on it, and the hybrid binds it less than that study does, and by under 0.6 eV if at all, starting from a structure from that study.", "Counting from the valence-band top, the study from r²SCAN's energies, in HSE06's gap of 3.71 eV on r²SCAN's structure, has (+1/0) at 0.37 eV. That study's energy at a charge of +1 isn't plain r²SCAN's, whose self-interaction tends to spread a carrier. The trapped hole's energy is taken from its orbital, as calculated in the same structure without that carrier.", "These further numbers aren't settled. By HSE06's own states, at +2, +1 and 0, (+1/0) lies 0.25 eV above the valence-band top."]}, "run_times": {"this_property": ["Our DFT code, r²SCAN single point (8 atoms, 96 k-points): 4 s on 4 vCPUs (AMD EPYC).", "Our DFT code, HSE06 single point with band energies (8 atoms, 108 k-points, bands at 3 k-points): 39 s on 16 vCPUs (AMD EPYC).", "Our DFT code, r²SCAN single point with band energies (8 atoms, 225 k-points, bands at 4 k-points): 8 s on 4 vCPUs (AMD EPYC).", "Our DFT code, r²SCAN DFPT Γ-point phonons, permittivity and Born charges with their ground state (8 atoms, 96 k-points, further k-points of its own for the field's response): 10 s on 16 vCPUs (AMD EPYC).", "pydefect, finite-size charge corrections, 34 runs: 2 to 5 s each on 4 vCPUs, summing to 81 s.", "Its runs, timed or not, include those on the perfect crystal, and the semilocal search for the defect's structures."]}}